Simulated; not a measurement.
{"formula": "KCuCl3", "space_group": "P2_1/c", "property": "orbital make-up of the electronic states", "method": {"name": "r²SCAN+U (U = 3 eV on Cu), with Löwdin's projections of the states", "program": "our DFT code", "known_error": "In our tests on eleven compounds of Cr to Ni, VASP's U, which acts on other orbitals than our DFT code's, gave the d states 1 to 9 points more of the valence edge, in one made the lowest empty state another band's, and moved the d states' centre up by up to 0.4 eV and the anion's p down by up to 0.6 in the five where those were compared, while another choice of orbitals often changes a share by 10 to 60% of itself."}, "notes": ["Our DFT code projects the states on free atoms' orbitals, made orthogonal by Löwdin's method, and our own script averages over energy, so counts and shares are approximate.", "A shell's centre is the mean energy of the middle 80% of its filled states, over all its element's atoms, and its marks are the means around their 10% and 90% points. Its count includes its share of the bonds, so a formally empty shell has one too.", "Energies are from the valence-band top, and states are counted down to −12 eV, or −17 for K 3p and Cl 3p. A shell may have gaps between its marks, so its centre is a mean and needn't be a level. Weight in a distant band can pull a mark far out, and the centre too.", "The U lowers the filled states of the shell that it acts on and raises the empty ones, so these figures depend on its size.", "The shares of the highest filled and the lowest empty state are means over any states that are degenerate with them. Those within 0.3 eV can differ, since a flatter band nearby can outweigh that state.", "The rest of the states lies in shells that aren't named, such as most elements' outer s, or in no orbital, as between the atoms. Most metals' empty p shells aren't projected on, so their neighbours' counts and shares take in part of that weight.", "The remaining notes are on the crystal's structure and ground state.", "In our tests on five chlorides and bromides, the gap in r²SCAN with a U was up to 1.5 eV too narrow.", "r²SCAN+U can choose the wrong magnetic order, or give one to a crystal that really has none."], "caution": "The crystal's structure or ground state is in some doubt; see the notes after the results.", "structure": {"cell": {"a": 4.026, "b": 13.818, "c": 8.743, "beta": 96.81}, "sites": [["K", "4e", 0.219, 0.1697, 0.4434], ["Cu", "4e", 0.2367, 0.5492, 0.6572], ["Cl", "4e", 0.181, 0.0988, 0.0337], ["Cl", "4e", 0.2712, 0.6988, 0.7634], ["Cl", "4e", 0.3209, 0.5079, 0.1792]], "relaxed_in": "r²SCAN+U (U = 3 eV on Cu)", "starting_structure": "a measured one from the Crystallography Open Database"}, "values": {"filled_shells": {"K 3p": {"electrons_per_atom": 6.0, "centre_eV": -11.59, "lower_mark_eV": -11.7, "upper_mark_eV": -11.5}, "Cu 3d": {"electrons_per_atom": 9.3, "centre_eV": -3.25, "lower_mark_eV": -4.8, "upper_mark_eV": -1.5}, "Cl 3p": {"electrons_per_atom": 5.6, "centre_eV": -1.67, "lower_mark_eV": -3.8, "upper_mark_eV": -0.4}}, "shares_within_0.3_eV_of_the_valence_band_top_percent": {"Cl 3p": 86, "Cu 3d": 13, "the rest": 1}, "shares_within_0.3_eV_of_the_conduction_band_bottom_percent": {"Cu 3d": 54, "Cl 3p": 43, "the rest": 3}, "shares_of_the_highest_filled_state_percent": {"Cl 3p": 86, "Cu 3d": 13, "the rest": 1}, "shares_of_the_lowest_empty_state_percent": {"Cu 3d": 55, "Cl 3p": 42, "the rest": 3}}, "ground_state": {"method": "r²SCAN+U", "program": "our DFT code", "energy_above_hull_meV_per_atom": 0, "magnetic_order": "antiferromagnetic"}, "notes_on_the_results": {"notes": ["The highest energy at which K 3p holds most of the states is −11.42 eV, and the next band begins 6.15 eV above that.", "The remaining notes are on the crystal's structure and ground state.", "Learned potentials relaxed some other structures of this formula and put them higher, and DFT didn't calculate them, so one may still be lower.", "The electrons with a U may settle in several states, and this is the lowest that a search found in this cell."]}, "run_times": {"this_property": ["Our DFT code, r²SCAN+U single point with density of states (20 atoms, 63 k-points, 392-point k-mesh for the density of states, spin-polarised): 5.5 min on 16 vCPUs (AMD EPYC)."]}}